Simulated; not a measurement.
{"what": "The least recoil energy that knocks AlO off a surface, as in sputtering and in the ion step of plasma atomic layer etching", "surface": "bare Al(110), then modified (added O: 4 in the cell, or 4.4 per nm²)", "kick": "It's given to the group AlO, led by its Al, with ligands that it shared with its neighbours, along the outward normal. All its atoms get the same velocity, whereas a real collision usually hits one. Of a recoil of the Al alone, only 63% would be the motion of the group as a whole, so its threshold could be quite different.", "series": "Other records change the material, its ending, the modifier, its coverage, the kicked atoms or the angle.", "method": "Born–Oppenheimer molecular dynamics in plane-wave PAW DFT, with r²SCAN in VASP, a cutoff of 400 eV and no dipole correction. It has a shifted 2×2 mesh, Gaussian smearing of 0.2 eV, whose free energy it follows, and the PAW files Al and O.", "search": "The kicked atoms are given one common velocity, and the rest start still, at 0 K. Velocity Verlet moves them on VASP's forces, with no thermostat and a time step that keeps each move under about 0.1 Å. As bonds stretch, the electrons are solved again from spin-polarised starts, and a lower state is taken. A trial near the threshold then goes back to about where that state became the lower. The energy that it still gains is added to the outward motion of the kicked atoms and their ligands. A trial ends once the leading atom has turned back, or has come clear, with whatever it carries, by 2.5 Å more than the covalent radii's sum and at least 4 Å, or by 0.8 Å less once it's over the whole slab and pulled by under 0.2 eV/Å. One that does neither in 1.6 ps or 700 steps, or that nears the slab's next image, counts as not leaving. One that is clear counts as leaving if it has energy to spare. That is its kinetic energy along the normal, less the binding that remains and the numerical drift of the total energy, of which a hot molecule, or one with atoms that weren't kicked, is charged only its rise's share. The binding comes from the slab and the fragment calculated apart, each neutral and as it stands. Kicks are tried until one that takes it off and one that doesn't lie within 6%. That assumes that a stronger kick never does less, which can fail where the atom runs into others or can take them with it. Where that seemed likely, a weaker kick was tried too.", "limits": "This is one site and one direction, and counts only the first flight. What leaves is taken to be neutral, and the electrons stay in their lowest state that was found. Their total spin is free to change, which a real flight may be too quick for, and would then cost more. There are no vibrations, which would spread the threshold, and no spin–orbit coupling, which would lower it for a heavy open-shell atom. It isn't the ion energy at which sputtering begins, since an ion passes on only part of its energy, and that has to be turned outwards.", "check_against_measurements": "Three thresholds in r²SCAN were checked against electron-beam damage. A threshold's largest part is the energy to free an atom, which was checked by 24 elements' cohesive energies, without zero-point or spin–orbit terms. In r²SCAN those are a mean of 0.36 eV (6%) off, and the differences between elements 0.51 eV (25%), of which 94% have the right sign. The three thresholds meet the marks that were set beforehand, but those differences miss theirs, of 20%, so a comparison between elemental solids is rough. Al's own cohesive energy is 3.61 eV, 6.5% over the measured one (Kittel, 2005). Its bonds to other elements weren't checked.", "slab": "Al₆₄O₄, over 90 Å². The slab was cut from the bulk crystal, with 8 atomic layers. The lowest 3 are held at the bulk's places. The modified layer is the lowest, in r²SCAN+rVV10 in our DFT code, of those that learned potentials proposed after 6,769 trial structures. A plasma leaves a layer that is less ordered, and often thicker. Its lattice is r²SCAN+rVV10's, from our DFT code. Its free atoms were relaxed in r²SCAN in VASP, to a largest force of 0.03 eV/Å.", "threshold_in_r²SCAN": {"eV": 11.7, "between_eV": [11.47, 11.85], "found": "as the middle of those two kicks, to within 1.6%", "the_Al_leaves_just_above_it_as": "Al₂O"}, "the_kicked_atoms": {"about": "In r²SCAN, before the kick. Bonds are judged by distance, up to 1.25 times the covalent radii's sum, but none is counted between a compound's cations, and only one for an H on a non-metal. Bader's charges scatter by about 0.1 e between like atoms.", "kicked_mass_Da": 43.0, "depth_of_the_Al_under_the_highest_atom_Å": 0.94, "bonds_to_the_rest_Å": {"Al–Al": [2.68], "Al–O": [1.79, 1.81, 1.82], "O–Al": [1.71]}, "bonds_within_the_group_Å": {"Al–O": [1.7]}, "Bader_charges_e": {"the_kicked_Al": 2.47, "the_whole_group": 0.83, "mean_of_the_atoms_that_hold_it": {"Al": 1.16, "O": -1.72}}}, "frozen_removal_energy": {"about": "The energy to take the kicked atoms far away with every atom frozen, theirs and the slab's, as single points on the r²SCAN structure. The slab and the free atoms are each neutral, and each the lowest that a few starting spins led to. The other methods start from r²SCAN's electronic states, and only rVV10 has long-range dispersion. Nothing relaxes, so it's more than a desorption energy.", "eV": {"r²SCAN": 10.36, "r²SCAN+rVV10": 10.56, "PBEsol": 9.87, "RPBE": 8.58}, "the_methods": "agree that it costs energy", "spread_eV": 1.98, "spread_%_of_r²SCAN's": 19.2, "moments_in_r²SCAN_μB": {"free AlO": 1, "the slab that is left": 0.0}}, "trials_in_r²SCAN": [{"kick_eV": 11.47, "outcome": "the Al turned back", "after_fs": 175, "steps_calculated": 81, "highest_rise_of_the_group's_centre_Å": 3.72, "gained_by_changes_of_spin_state_eV": 0.02, "drift_of_the_total_energy_%_of_the_kick": 0.3}, {"kick_eV": 11.85, "outcome": "Al₂O leaves", "after_fs": 294, "steps_calculated": 131, "highest_rise_of_the_group's_centre_Å": 5.61, "kinetic_energy_along_the_normal_eV": 0.54, "binding_that_remains_eV": 0.08, "spare_eV": 0.48, "gained_by_changes_of_spin_state_eV": 0.06, "drift_of_the_total_energy_%_of_the_kick": -0.3}, {"kick_eV": 12.24, "outcome": "Al₂O leaves", "after_fs": 258, "steps_calculated": 127, "highest_rise_of_the_group's_centre_Å": 5.43, "kinetic_energy_along_the_normal_eV": 0.42, "binding_that_remains_eV": 0.08, "spare_eV": 0.35, "gained_by_changes_of_spin_state_eV": 0.06, "drift_of_the_total_energy_%_of_the_kick": -0.2}, {"kick_eV": 13.06, "outcome": "Al₂O leaves", "after_fs": 229, "steps_calculated": 126, "highest_rise_of_the_group's_centre_Å": 5.74, "kinetic_energy_along_the_normal_eV": 0.61, "binding_that_remains_eV": 0.05, "spare_eV": 0.56, "gained_by_changes_of_spin_state_eV": 0.04, "drift_of_the_total_energy_%_of_the_kick": 0.0}, {"kick_eV": 13.78, "outcome": "Al₂O leaves", "after_fs": 215, "steps_calculated": 117, "highest_rise_of_the_group's_centre_Å": 6.14, "kinetic_energy_along_the_normal_eV": 0.86, "binding_that_remains_eV": 0.13, "spare_eV": 0.71, "gained_by_changes_of_spin_state_eV": 0.02, "drift_of_the_total_energy_%_of_the_kick": 0.1}, {"kick_eV": 14.8, "outcome": "Al₂O leaves", "after_fs": 176, "steps_calculated": 107, "highest_rise_of_the_group's_centre_Å": 5.96, "kinetic_energy_along_the_normal_eV": 1.92, "binding_that_remains_eV": 0.09, "spare_eV": 1.82, "gained_by_changes_of_spin_state_eV": 0.05, "drift_of_the_total_energy_%_of_the_kick": 0.1}], "the_slowest_flight_that_left": {"about": "In r²SCAN, after the kick of 11.85 eV. The rise, the kinetic energy and the pull are along the normal, for the centre of mass of the kicked atoms with any ligands that hung on them, less any that have broken away. Their moment is that within the PAW spheres, which hold only part of it.", "columns": ["fs", "rise_Å", "kinetic_energy_eV", "the_cell's_potential_energy_eV", "pull_back_eV_per_Å", "moment_μB"], "rows": [[7.54, 0.53, 10.09, 1.7, 5.3, 0.0], [16.08, 1.06, 6.93, 4.5, 6.25, 0.0], [26.17, 1.56, 4.04, 6.61, 5.23, 0.13], [40.06, 2.05, 1.85, 7.34, 3.72, 0.28], [62.56, 2.51, 0.5, 6.55, -1.56, 0.0], [83.57, 3.04, 1.44, 7.98, 2.26, 0.0], [108.25, 3.51, 0.4, 8.4, 1.64, 0.0], [178.38, 4.0, 0.05, 9.01, -4.97, 0.0], [206.05, 4.54, 1.14, 7.02, 1.84, 0.04], [235.59, 5.04, 1.13, 7.39, -6.24, 0.0], [259.22, 5.52, 0.26, 8.6, 3.51, 0.0]], "hardest_pull_eV_per_Å": 6.29, "at_a_rise_of_Å": 0.98, "as_Al₂O_comes_clear": {"angle_from_the_normal_deg": 28, "kinetic_energy_of_its_sideways_motion_eV": 0.15, "kinetic_energy_of_its_rotation_and_vibration_eV": 1.95, "kinetic_energy_of_the_slab_eV": 1.83, "largest_move_of_an_atom_of_the_slab_Å": 2.27}}, "tests_of_the_method": {"The frozen removal energy in r²SCAN on a shifted 3×4 mesh": {"eV": 10.36, "difference_eV": 0.0, "difference_%": 0.0}, "The frozen removal energy in r²SCAN with harder or semicore PAW files at 600 eV": {"eV": 10.34, "difference_eV": -0.02, "difference_%": -0.2}, "The whole search in PBEsol, on the slab relaxed in it at the same lattice": {"eV": 11.04, "difference_eV": -0.62, "difference_%": -5.4, "between_eV": [10.74, 11.33], "what_leaves_instead": "Al"}, "The whole search in RPBE, on the slab relaxed in it at the same lattice": {"eV": 9.06, "difference_eV": -2.6, "difference_%": -22.3, "between_eV": [8.815, 9.3]}}, "structure": {"about": "In Å, with atoms counted from 0.", "cell": [[11.281, 0.0, 0.0], [0.0, 7.977, 0.0], [0.0, 0.0, 26.0]], "symbols": ["Al", "Al", "Al", "Al", "Al", "Al", "Al", "Al", "Al", "Al", "Al", "Al", "Al", "Al", "Al", "Al", "Al", "Al", "Al", "Al", "Al", "Al", "Al", "Al", "Al", "Al", "Al", "Al", "Al", "Al", "Al", "Al", "Al", "Al", "Al", "Al", "Al", "Al", "Al", "Al", "Al", "Al", "Al", "Al", "Al", "Al", "Al", "Al", "Al", "Al", "Al", "Al", "Al", "Al", "Al", "Al", "Al", "Al", "Al", "Al", "Al", "Al", "Al", "Al", "O", "O", "O", "O"], "positions": [[1.41, 1.994, 2.0], [1.41, 5.983, 2.0], [4.23, 1.994, 2.0], [4.23, 5.983, 2.0], [7.051, 1.994, 2.0], [7.051, 5.983, 2.0], [9.871, 1.994, 2.0], [9.871, 5.983, 2.0], [2.82, 3.988, 3.41], [2.82, 0.0, 3.41], [5.64, 3.988, 3.41], [5.64, 0.0, 3.41], [8.461, 3.988, 3.41], [8.461, 0.0, 3.41], [0.0, 3.988, 3.41], [0.0, 0.0, 3.41], [4.23, 5.983, 4.82], [4.23, 1.994, 4.82], [7.051, 5.983, 4.82], [7.051, 1.994, 4.82], [9.871, 5.983, 4.82], [9.871, 1.994, 4.82], [1.41, 5.983, 4.82], [1.41, 1.994, 4.82], [5.641, 0.003, 6.264], [5.643, 3.984, 6.274], [8.425, -0.005, 6.257], [8.432, 3.995, 6.27], [-0.002, -0.003, 6.264], [-0.017, 3.996, 6.227], [2.852, -0.011, 6.271], [2.842, 3.996, 6.249], [7.021, 1.982, 7.76], [7.049, 6.001, 7.818], [9.812, 2.002, 7.684], [9.857, 5.99, 7.69], [1.459, 1.986, 7.681], [1.405, 5.983, 7.721], [4.261, 1.963, 7.753], [4.239, 6.0, 7.804], [8.473, 3.962, 9.223], [8.499, 0.049, 9.204], [-0.023, 3.912, 9.006], [-0.015, 0.083, 9.068], [2.845, 3.953, 9.149], [2.781, -0.011, 9.221], [5.648, 4.006, 9.174], [5.69, -0.012, 9.241], [9.826, 5.949, 10.427], [11.324, 1.256, 12.89], [1.472, 5.845, 10.501], [1.412, 2.06, 10.534], [4.218, 6.013, 10.735], [4.259, 1.966, 10.628], [7.124, 5.976, 10.783], [7.101, 2.023, 10.705], [0.051, -1.407, 13.21], [0.825, 3.668, 13.591], [2.737, 0.045, 11.997], [2.959, 3.939, 11.996], [5.682, 0.024, 11.984], [5.644, 3.991, 11.914], [8.638, 0.064, 12.056], [9.91, 2.066, 10.586], [1.317, -0.11, 13.128], [-0.024, -2.004, 11.524], [0.176, 5.155, 14.146], [10.064, -0.106, 13.207]], "held_atoms": [0, 1, 2, 3, 4, 5, 6, 7, 8, 9, 10, 11, 12, 13, 14, 15, 16, 17, 18, 19, 20, 21, 22, 23], "kicked_atoms": [56, 66], "direction_of_the_kick": [0, 0, 1], "moves_of_over_0.2_Å_by_the_end_of_the_trial_at_11.85_eV": {"Al 42": [-0.02, -0.05, -0.21], "Al 48": [0.17, -0.07, 0.09], "Al 49": [-0.16, -2.26, 0.04], "Al 50": [-0.11, -0.17, 0.1], "Al 56": [1.28, 0.46, 6.64], "Al 57": [-0.51, 4.21, 3.4], "Al 58": [0.3, -0.03, -0.11], "Al 59": [0.03, -0.16, -0.13], "Al 62": [-0.45, -0.07, -0.06], "O 64": [0.24, -0.42, 0.19], "O 66": [1.02, 1.62, 3.88], "O 67": [-0.44, -0.34, -0.23]}}, "run_times": ["r²SCAN relaxation in VASP (68 atoms): 732 s on 32 vCPUs (AMD EPYC).", "single point in VASP (r²SCAN), 11 runs (65 to 68 atoms): 165 to 601 s each on 32 vCPUs (AMD EPYC, Intel Xeon).", "single points of a free atom or molecule in VASP, in several spin states (r²SCAN), 7 runs (2 to 3 atoms): 45 to 109 s each on 16 vCPUs (AMD EPYC, Intel Xeon).", "a leg of a r²SCAN trajectory in VASP, 15 runs (68 atoms): 699 to 9,040 s each on 32 vCPUs (AMD EPYC, Intel Xeon).", "PBEsol relaxation in VASP (68 atoms): 244 s on 32 vCPUs (AMD EPYC).", "a leg of a PBEsol trajectory in VASP, 4 runs (68 atoms): 3,312 to 3,978 s each on 32 vCPUs (AMD EPYC, Intel Xeon).", "single point in VASP (PBEsol), 2 runs (65 to 67 atoms): 156 to 272 s each on 32 vCPUs (AMD EPYC).", "single points of a free atom or molecule in VASP, in several spin states (PBEsol), 2 runs (1 to 3 atoms): 18 to 33 s each on 16 vCPUs (AMD EPYC).", "RPBE relaxation in VASP (68 atoms): 339 s on 32 vCPUs (Intel Xeon).", "a leg of a RPBE trajectory in VASP, 6 runs (68 atoms): 2,798 to 8,947 s each on 32 vCPUs (AMD EPYC, Intel Xeon).", "single point in VASP (RPBE), 4 runs (65 to 67 atoms): 213 to 293 s each on 32 vCPUs (AMD EPYC).", "single points of a free atom or molecule in VASP, in several spin states (RPBE), 4 runs (1 to 3 atoms): 14 to 43 s each on 16 vCPUs (AMD EPYC, Intel Xeon).", "single points in VASP (r²SCAN, r²SCAN+rVV10, PBEsol, RPBE), 2 runs (66 to 68 atoms): 226 to 358 s each on 32 vCPUs (AMD EPYC, Intel Xeon).", "single points of a free atom or molecule in VASP, in several spin states (r²SCAN, r²SCAN+rVV10, PBEsol, RPBE) (2 atoms): 57 s on 16 vCPUs (AMD EPYC).", "r²SCAN single point in VASP, with Bader's charges by critic2 (68 atoms): 148 s on 32 vCPUs (AMD EPYC)."]}